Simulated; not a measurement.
{"formula": "K3YF6", "space_group": "P2_1/c", "property": "a first look at the phonon spectrum and its stability", "method": {"name": "harmonic phonons in a learned potential, starting from the crystal as relaxed in r²SCAN", "program": "the learned potential PET-MAD", "settings": {"potential": "PET-MAD"}, "run_in": "PET-MAD", "by_quantity": ["standard entropy: PET-MAD, harmonic, on a structure that the potential relaxed and DFT didn't, at 298 K", "heat capacity: PET-MAD, harmonic, at constant volume, on a structure that the potential relaxed and DFT didn't, at 298 K", "highest phonon at Γ without LO–TO splitting: PET-MAD, harmonic, on a structure that the potential relaxed and DFT didn't"], "in_general": "The potential, and not DFT, relaxes the crystal. Force constants come from moving each atom in a supercell. A potential has no electric fields or spins, so the LO–TO splitting is missing. In PET-MAD, 14 of 217 non-magnetic crystals known at room temperature have imaginary modes, and nine in ten of the stable ones' entropies lie within 8% of measured ones (CRC Handbook; Robie and Hemingway, 1995). The potential gives the forces, and no DFT is run. Our own scripts relax the crystal, and find the force constants and frequencies at the calculated wavevectors. phonopy interpolates, and the scripts sum over its modes."}, "notes": ["Harmonic phonons in the learned potential PET-MAD, which learned r²SCAN, from moving each atom in a supercell at least 12 Å across. The potential itself relaxed the crystal, to 18.50 Å³ per atom, and every value here is for that structure, which DFT didn't relax. The potential has no electric fields, so a polar insulator's LO–TO splitting is missing, and the top of its spectrum may be too low.", "Dispersion: every mode's frequency in cm⁻¹ along three lines from Γ, in the reciprocal axes of the conventional cell, up to the wave that doubles the primitive cell. A point with * is interpolated."], "caution": "Some of these results are doubtful; see the notes after them.", "values": {"has_no_imaginary_phonon_by_a_learned_potential": true, "lowest_optical_phonon_at_Γ_(negative_if_imaginary)_by_a_learned_potential_in_cm⁻¹": 38, "highest_phonon_at_Γ_without_the_LO_shift_by_a_learned_potential_in_cm⁻¹": 465, "lowest_phonon_among_the_waves_that_double_the_cell_(negative_if_imaginary)_by_a_learned_potential_in_cm⁻¹": 18, "most_imaginary_phonon_(negative_or_0_if_there_is_none)_by_a_learned_potential_in_cm⁻¹": 0, "top_of_the_phonon_spectrum_by_a_learned_potential_in_cm⁻¹": 475, "mean_phonon_frequency_by_a_learned_potential_in_cm⁻¹": 194, "ratio_of_the_lowest_phonon_gap's_upper_edge_to_its_lower_(1_if_there_is_no_gap)_by_a_learned_potential": 1.34, "zero-point_energy_by_a_learned_potential_in_meV_per_atom": 36.1, "vibrational_entropy_at_298_K_by_a_learned_potential_in_J/(K·mol_of_atoms)": 32.9, "harmonic_heat_capacity_at_298_K_by_a_learned_potential_in_J/(K·mol_of_atoms)": 22.7}, "structure": {"cell": {"a": 6.291, "b": 6.57, "c": 10.805, "beta": 124.17}, "sites": [["K", "2a", 0, 0, 0], ["K", "4e", 0.2224, 0.0556, 0.7426], ["Y", "2d", 0.5, 0, 0.5], ["F", "4e", 0.1706, 0.1786, 0.4496], ["F", "4e", 0.2507, 0.7328, 0.4225], ["F", "4e", 0.3965, 0.0643, 0.2751]], "relaxed_in": "r²SCAN", "starting_structure": "a calculated one from the Materials Project"}, "notes_on_the_results": {"notes": ["Stability: no mode is imaginary at the wavevectors that were calculated. Between them the interpolation dips to 41i cm⁻¹ in a few modes, which is probably its own error. A weak instability to a uniform strain can be missed.", "At Γ the optical modes are at 38, 49, 57, 58, 72, 76, 81, 82, 92, 95, 101, 105, 110, 113, 116, 121, 125, 131, 132, 132, 141, 148, 150, 152, 158, 159, 160, 165, 165, 180, 180, 182, 191, 197, 198, 211, 211, 216, 220, 222, 226, 230, 236, 240, 246, 361, 369, 372, 373, 377, 382, 395, 397, 403, 416, 461 and 465 cm⁻¹. The whole spectrum's top is 475 cm⁻¹.", "On the zone's boundary, where a wave doubles the cell, the lowest mode at each point is 18 cm⁻¹ at q = (1/2, 0, 0), 32 cm⁻¹ at q = (0, 0, 1/2), 33 cm⁻¹ at q = (0, 1/2, 1/2), 35 cm⁻¹ at q = (1/2, 1/2, 1/2), 36 cm⁻¹ at q = (1/2, 0, 1/2), 41 cm⁻¹ at q = (0, 1/2, 0) and 42 cm⁻¹ at q = (1/2, 1/2, 0). The softest has 70% of its kinetic energy on F and 30% on K. F moves furthest. Here q is in the reciprocal axes of the conventional cell.", "Branches, with each element's share of their kinetic energy: 48 from 0 to 269 cm⁻¹ (54% F, 37% K); 12 from 360 to 475 cm⁻¹ (86% F, 14% Y). The gap between them is 91 cm⁻¹ wide, and the frequency of its upper edge is 1.34 times that of its lower edge.", "The mean frequency is 194 cm⁻¹. By element it is 133 for K, 195 for Y and 225 for F. At 298 K the root-mean-square displacement along one axis, averaged over all directions, is 0.203 Å for K, 0.171 Å for Y and 0.243 Å for F. No displacement here counts as a value, and each may be far off, since they rest on the longest waves, which the interpolation makes too soft.", "The zero-point energy is 36.1 meV per atom, and the vibrational free energy, with it, is −17 meV per atom at 298 K, −149 at 600 K and −382 at 1000 K. At 298 K the entropy is 32.9 and the heat capacity at constant volume 22.7 J/(K·mol of atoms), which is 91% of 3R. These leave out anharmonicity, thermal expansion and any part of the electrons or spins.", "Along (ζ, 0, 0), ζ = 0: 0 (×3), 38, 49, 57, 58, 72, 76, 81, 82, 92, 95, 101, 105, 110, 113, 116, 121, 125, 131, 132, 132, 141, 148, 150, 152, 158, 159, 160, 165, 165, 180, 180, 182, 191, 197, 198, 211, 211, 216, 220, 222, 226, 230, 236, 240, 246, 361, 369, 372, 373, 377, 382, 395, 397, 403, 416, 461, 465; ζ = 1/4*: 39i, 18i, 25, 35, 47, 54, 55, 66, 68, 74, 83, 85, 96, 98, 103, 107, 110, 111, 121, 123, 130, 135, 136, 143, 143, 148, 159, 160, 164, 164, 168, 170, 175, 177, 181, 195, 198, 199, 210, 210, 212, 215, 220, 220, 237, 241, 243, 257, 362, 365, 373, 375, 379, 380, 383, 409, 426, 433, 462, 468; ζ = 1/2: 18, 46, 48, 48, 54, 59, 61, 64, 74, 74, 84, 94, 100, 101, 103, 109, 110, 118, 121, 131, 131, 132, 136, 144, 144, 149, 155, 155, 159, 166, 168, 172, 179, 180, 184, 190, 198, 203, 208, 210, 212, 213, 213, 214, 243, 251, 253, 254, 363, 368, 376, 377, 377, 378, 383, 394, 446, 457, 463, 463.", "Along (0, ζ, 0), ζ = 0: as above; ζ = 1/4*: 26, 29, 32, 46, 52, 52, 64, 71, 76, 80, 83, 85, 97, 107, 109, 110, 111, 114, 120, 126, 126, 132, 133, 140, 144, 146, 154, 156, 160, 166, 173, 176, 177, 181, 186, 189, 192, 198, 210, 215, 218, 218, 220, 222, 229, 232, 244, 256, 361, 367, 372, 378, 385, 386, 392, 404, 415, 427, 463, 471; ζ = 1/2: 41 (×2), 46 (×2), 61 (×2), 68 (×2), 76 (×2), 81 (×2), 97 (×2), 110 (×2), 118 (×2), 121 (×2), 127 (×2), 141 (×2), 151 (×2), 156 (×2), 163 (×2), 167 (×2), 183 (×2), 189 (×2), 193 (×2), 212 (×2), 218 (×2), 221 (×2), 238 (×2), 248 (×2), 364 (×2), 377 (×2), 390 (×2), 393 (×2), 444 (×2), 465 (×2).", "Along (0, 0, ζ), ζ = 0: as above; ζ = 1/4*: 16, 20, 26, 28, 40, 56, 62, 68, 75, 84, 89, 96, 98, 100, 110, 111, 113, 119, 121, 126, 129, 133, 133, 144, 144, 151, 152, 156, 158, 161, 169, 171, 178, 179, 186, 196, 197, 200, 211, 211, 217, 222, 225, 228, 232, 234, 238, 248, 362, 367, 374, 377, 378, 380, 394, 399, 413, 441, 464, 472; ζ = 1/2: 32 (×2), 40 (×2), 48 (×2), 64 (×2), 80 (×2), 88 (×2), 108 (×2), 113 (×2), 118 (×2), 122 (×2), 131 (×2), 139 (×2), 145 (×2), 149 (×2), 162 (×2), 175 (×2), 177 (×2), 194 (×2), 198 (×2), 212 (×2), 223 (×2), 229 (×2), 232 (×2), 243 (×2), 364 (×2), 375 (×2), 379 (×2), 398 (×2), 449 (×2), 469 (×2)."], "on_the_method": {"caveats": ["Stability: no mode is imaginary at the wavevectors that were calculated. Between them the interpolation dips to 41i cm⁻¹ in a few modes, which is probably its own error."]}}, "run_times": {"this_calculation": ["The learned potential PET-MAD, relaxation, and finite-displacement phonons in a supercell (160 atoms, 120 displacements): 54 s on 4 vCPUs (Intel Xeon).", "phonopy, phonon spectrum and thermal properties from given force constants (20 atoms): 3 s on 4 vCPUs (Intel Xeon).", "phonopy, phonon dispersion from given force constants (20 atoms): 2 s on 4 vCPUs (Intel Xeon).", "Together these used 3.9 vCPU-minutes."]}}